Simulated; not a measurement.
{"formula": "Bi2NiTiO6", "space_group": "R3", "property": "magnetic ground state among collinear orders", "method": {"name": "r²SCAN+U (U = 2.4 eV on Ni and 1.4 eV on Ti)", "program": "dft", "known_error": "On oxides and halides with a U in our tests, it told rightly whether a magnet has a net moment or is an antiferromagnet in 158 of 184, missed measured ordered moments by 0.3 μB on average, and gave an order to 10 of 11 that really have none. Its competing phases and elements may have used one too. Put on one zero, their energies agreed within 0.13 meV per atom in nine of ten, but about one magnetic run in fifty ended in another state."}, "notes": ["The moments are spins alone, and a site's is that within a sphere whose radius is about 0.4 of its atom's shortest bond.", "A label such as O1 counts that element's sites, in the structure's order.", "The values with spin–orbit coupling rest on a further run, with no atom moved and the spins started along c. All the others leave it out.", "In our tests on oxides of divalent Mn or Ni, the gap in r²SCAN with a U was mostly too narrow, by up to 1.8 eV.", "With spin–orbit coupling a gap in r²SCAN+U is usually too narrow, so it needn't be nearer the real one than the gap without."], "caution": "Some of these results are doubtful; see the notes after them.", "structure": {"cell": {"a": 5.577, "c": 13.894}, "sites": [["Bi", "3a", 0, 0, 0], ["Bi", "3a", 0, 0, 0.4938], ["Ni", "3a", 0, 0, 0.716], ["Ti", "3a", 0, 0, 0.2193], ["O", "9b", 0.1025, 0.3621, 0.7847], ["O", "9b", 0.1065, 0.768, 0.2828]], "relaxed_in": "r²SCAN+U (U = 2.4 eV on Ni and 1.4 eV on Ti)", "starting_structure": "a calculated one from the Alexandria database"}, "values": {"magnetic_order": "antiferromagnetic", "kind_of_order_is_decided_in_this_method": true, "net_moment_μB_per_formula_unit": 0.0, "site_moments_μB": {"Ni": [1.7, -1.7], "O1": [0.04, -0.04]}, "with_spin_orbit": {"sizes_of_spin_moments_μB": {"Ni": 1.69}}, "without_it_on_the_same_k_points": {"sizes_of_spin_moments_μB": {"Ni": 1.7}}, "list_of_orders": [{"order": "the ground state's order (spins opposed in none of the Ni–Ni pairs at 5.58 Å and all at 5.64 Å)", "energy_meV_per_magnetic_atom": -0.9}, {"order": "spins opposed in 2/3 of the Ni–Ni pairs at 5.58 Å and 1/3 at 5.64 Å", "energy_meV_per_magnetic_atom": -0.3}, {"order": "parallel spins", "energy_meV_per_magnetic_atom": 0}, {"order": "spins opposed in 2/3 of the Ni–Ni pairs at 5.58 Å and 2/3 at 5.64 Å", "energy_meV_per_magnetic_atom": 0.7}]}, "ground_state": {"method": "r²SCAN+U", "program": "dft", "energy_above_hull_meV_per_atom": 27}, "notes_on_the_results": {"notes": ["By their coarse meshes of k-points, the list's energies can be several meV off.", "Spins are parallel out to 5.58 Å, and opposed in all of the Ni–Ni pairs at 5.64 Å and in all at 7.93 Å. The spins form alternating (001) layers, 4.6 Å apart.", "This is the lowest state found from five collinear starts. The list's distances and energies, per Ni, are from rougher runs with fewer k-points, on the structure relaxed from parallel spins. With the full k-points, and relaxed only where that promised a gain, this state lies 0.9 meV per Ni below parallel spins. Relaxing this order promised next to no gain, so its structure is the one to which the parallel start relaxed. The list leaves out the state without moments, which lies at +2523."]}}